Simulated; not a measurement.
{"formula": "Ba8Sr3", "space_group": "C2/m", "property": "electric field gradients and quadrupole couplings", "method": {"name": "r²SCAN", "program": "dft", "known_error": "In our tests on 74 crystals, 83 quadrupole couplings of various elements lay typically 10% from the measured ones, and within 25% four times in five, though small ones can be far off."}, "notes": ["The gradients are for atoms at rest. Vzz is the tensor's principal value of largest size. A coupling is the size of eQVzz/h, for the isotope's tabulated quadrupole moment Q (Stone, IAEA, INDC(NDS)-0833, 2021). A site's number counts its element's sites in the structure's order."], "caution": "Some of these results are doubtful; see the notes after them.", "structure": {"cell": {"a": 15.415, "b": 6.938, "c": 13.294, "beta": 93.44}, "sites": [["Ba", "4i", 0.0894, 0, 0.6421], ["Ba", "4i", 0.1832, 0, 0.2688], ["Ba", "4i", 0.2739, 0, 0.9121], ["Ba", "4i", 0.3646, 0, 0.5466], ["Sr", "2a", 0, 0, 0], ["Sr", "4i", 0.4565, 0, 0.1766]], "relaxed_in": "r²SCAN", "starting_structure": "a calculated one from the Alexandria database"}, "values": {"sites": {"Ba1": {"Vzz_1e21_V_per_m2": -0.75, "asymmetry": 0.36, "isotope": "137Ba", "quadrupole_coupling_size_MHz": 4.26, "highest_NQR_line_MHz": 2.18}, "Ba2": {"Vzz_1e21_V_per_m2": 2.13, "asymmetry": 0.78, "Vzz_axis": "along b", "isotope": "137Ba", "quadrupole_coupling_size_MHz": 12.2, "highest_NQR_line_MHz": 6.68}, "Ba3": {"Vzz_1e21_V_per_m2": 2.71, "asymmetry": 0.87, "Vzz_axis": "along b", "isotope": "137Ba", "quadrupole_coupling_size_MHz": 15.5, "highest_NQR_line_MHz": 8.65}, "Ba4": {"Vzz_1e21_V_per_m2": -2.31, "asymmetry": 0.33, "isotope": "137Ba", "quadrupole_coupling_size_MHz": 13.2, "highest_NQR_line_MHz": 6.72}, "Sr1": {"Vzz_1e21_V_per_m2": -0.49, "asymmetry": 0.84, "isotope": "87Sr", "quadrupole_coupling_size_MHz": 3.58, "highest_NQR_line_MHz": 0.562}, "Sr2": {"Vzz_1e21_V_per_m2": -0.67, "asymmetry": 0.87, "isotope": "87Sr", "quadrupole_coupling_size_MHz": 4.95, "highest_NQR_line_MHz": 0.772}}}, "ground_state": {"method": "r²SCAN", "program": "dft", "energy_above_hull_meV_per_atom": 0, "magnetic_order": "none", "kind_of_order_is_decided_in_this_method": false}, "notes_on_the_results": {"notes": ["At Sr1 and Sr2, a coarser mesh of k-points may change the gradient by up to a quarter, or by 0.04 × 10²¹ V/m² where it is small.", "Where the asymmetry is near 1, Vzz's sign and axis say little.", "The remaining notes are on the crystal's structure and ground state.", "The crystal's relaxation moved far from the starting structure.", "No moments are counted, by the atomic spheres and the net moment, but the run that gives the ground state's energy is spin-polarised, which the real crystal may not be. Its spin density's absolute value adds up to 0.60 μB per atom. Other results here may be for a state without spin. A rougher run with a net moment of 1 μB held in the primitive cell lay 13.3 meV per atom lower, so a state with moments probably lies lower.", "In its magnetic order, a distortion shifts atoms by up to 0.02 Å, which is averaged out in the structure that is given."]}, "run_times": {"this_property": ["r²SCAN single point with electric field gradients, 2 runs (11 atoms): 21 s (128 k-points) and 37 s (300 k-points) on 16 vCPUs (AMD EPYC)."]}}